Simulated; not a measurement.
{"formula": "CaLaCo4B4", "space_group": "P4/mmm", "property": "dilute substitutional solute", "of": {"solute": "Mn"}, "method": {"name": "r²SCAN supercell, relaxed in a fixed cell and corrected for its strain", "program": "dft", "known_error": "In pure non-magnetic metals, plain r²SCAN missed 22 measured heats of solution by 0.13 eV on average and up to 0.5, 32 changes of volume by 0.6 Å³ and up to 3.8, with transition metals' the worst, and 18 bindings with a vacancy by 0.07 eV and up to 0.2, and all three heats at saturation were 0.3 to 0.7 eV too high; no compound was checked."}, "notes": ["One atom of Mn took the place of one of Co or B or Ca or La in a supercell of 80 atoms that repeats every 10.1 Å, and the atoms were relaxed in the fixed cell. Each of five unlike sites was calculated.", "An element's sites are numbered in the order in which the structure lists them.", "The remaining notes are on the crystal's structure and ground state.", "r²SCAN puts the magnetic metals Cr, Fe and Co too low in energy beside many of their compounds, so one that has been made can seem unstable, most of all where that element is among its competing phases."], "caution": "Some of these results are doubtful; see the notes after them.", "structure": {"cell": {"a": 3.567, "c": 10.045}, "sites": [["Ca", "1a", 0, 0, 0], ["La", "1d", 0.5, 0.5, 0.5], ["Co", "4i", 0, 0.5, 0.2436], ["B", "2g", 0, 0, 0.3266], ["B", "2h", 0.5, 0.5, 0.1644]], "relaxed_in": "r²SCAN", "starting_structure": "a guess, made by putting other elements into another crystal's structure, and relaxing or resizing it with learned potentials"}, "values": {"replaces": "Co", "heat_of_solution_from_its_element_eV": 0.68, "chemical_potential_of_the_replaced_atom_for_that_heat_from_its_element_eV": -0.12, "heat_of_solution_at_saturation_eV": 1.02, "change_of_volume_Å3_per_solute_atom": 3.6, "solute_moment_μB": 1.4}, "ground_state": {"method": "r²SCAN", "program": "dft", "energy_above_hull_meV_per_atom": 3, "magnetic_order": "none"}, "notes_on_the_results": {"notes": ["Its heat of solution on Co is 0.68 eV, counted from antiferromagnetic δ-Mn (space group Im-3m, lower in r²SCAN than its usual form). That is for the growth of the host that favours the solute most, with a chemical potential, counted from the element at 0 K, of −0.12 eV for Co, in equilibrium with solid CaCo₂B₂ from OQMD, solid LaCo₂B₂ from the Materials Project, solid CaCoB from OQMD and solid La₂CoB₁₀ from Alexandria. The heat would be 1.42 eV on B2, 1.69 eV on Ca, 1.86 eV on B1 and 1.95 eV on La, in the growth that favours each. So those differences needn't be site preferences. The Mn prefers the site of Co to that of B2 by 0.85 eV where the host is grown poorest in Co, the site of Co to that of B2 by 0.62 eV where it is poorest in B, and the site of Co to that of B2 by 0.73 eV where it is poorest in Ca or La. At saturation the heat on Co is 1.02 eV, with chemical potentials, counted from the elements at 0 K, of −0.33 eV for Mn and −0.12 eV for Co, in equilibrium with solid CaCo₂B₂ from OQMD, solid LaCo₂B₂ from the Materials Project, solid MnCoB from Alexandria, solid CaCoB from OQMD and solid La₂CoB₁₀ from Alexandria. That heat depends on how stable solid CaCo₂B₂, solid MnCoB, solid CaCoB and solid La₂CoB₁₀ really are, for which only a predicted structure was used. The higher the heat at saturation, the less dissolves.", "With the Mn on Co, relaxing moves the nearest atoms: 4 B by 0.02 Å outwards. The Mn stays on the site, and as nearest neighbours has 4 B at 1.98 Å. By the cell's stress and the host's bulk modulus, each atom of Mn would swell the crystal by 3.6 Å³, or 28% of a mean atom's volume. The Mn has a moment of 1.35 μB. A real solute's may fluctuate or be screened, which this calculation can't show, and its size and heat depend on it. The cell has a net moment of 1.41 μB, along the solute's.", "On B2 the Mn would change the volume by +6.9 Å³, ends 0.72 Å off the site, has a moment of 3.53 μB, and has 1 B at 2.37 Å and 4 Co at 2.38 Å. On Ca it would change the volume by −7.4 Å³, has a moment of 4.43 μB, and has 8 Co at 2.97 Å, 10 B at 2.99 to 3.26 Å and 4 Ca at 3.54 Å. On B1 it would change the volume by +7.3 Å³, ends 0.62 Å off the site, has a moment of 3.28 μB, and has 4 Co at 2.35 Å and 1 B at 2.66 Å. On La it would change the volume by −4.1 Å³, ends 0.60 Å off the site, has a moment of 4.20 μB, and has 4 Co at 2.65 Å and 5 B at 2.75 to 2.81 Å.", "No site between the atoms was calculated. Each cell was relaxed again after the Mn had been pushed 0.3 Å off its place, so that no symmetry could hold it. That lowered the cell's energy by 0.08 eV for the lone Mn on La, and the results above are for that form. A lower form may still have been missed. Zero-point motion and the entropy of vibrations are left out."]}, "run_times": {"this_property": ["Choice of a supercell: 2 s on 16 vCPUs (AMD EPYC).", "r²SCAN single point, 3 runs (10 atoms, 1,176 k-points): 22 to 33 s each on 4 vCPUs (Intel Xeon), summing to 77 s.", "r²SCAN single point, 11 runs (80 atoms, spin-polarised): from 19 s (16 k-points) to 14 min (147 k-points) on 16 vCPUs, summing to 43 min.", "r²SCAN single point (80 atoms, 147 k-points, spin-polarised): 11 min on 32 vCPUs (Intel Xeon).", "r²SCAN relaxation in a fixed cell, 21 runs (80 atoms, 16 k-points): from 17 s (5 steps) to 6.1 min (spin-polarised, 6 steps) on 16 vCPUs, summing to 41 min.", "Together these used 28 vCPU-hours.", "Its runs, timed or not, include those on the perfect crystal, but not any shared ones behind its elements' energies and its competing phases."]}}